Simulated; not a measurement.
{"formula": "CaY2F8", "space_group": "Cm", "property": "band gap under pressure", "method": {"name": "r²SCAN, from cells of slightly less and more volume with the shape and atoms relaxed, at 0 K", "program": "dft", "known_error": "In our tests of r²SCAN on nine mostly stiff crystals without moments, the gap's dE/d ln V was on average 1.0 eV from the measured one and its dE/dP 7 meV per GPa, though a soft crystal's error per GPa can be many times that."}, "notes": ["The remaining notes are on the crystal's structure and ground state.", "The gap of a halide in r²SCAN is typically 25 to 35% too narrow, by our tests."], "structure": {"cell": {"a": 6.845, "b": 10.056, "c": 4.247, "beta": 104.97}, "sites": [["Ca", "2a", 0, 0, 0], ["Y", "4b", 0.0122, 0.3195, 0.3708], ["F", "2a", 0.3835, 0, 0.0709], ["F", "2a", 0.648, 0, 0.6708], ["F", "4b", 0.0028, 0.2348, 0.8625], ["F", "4b", 0.2014, 0.1335, 0.4299], ["F", "4b", 0.3135, 0.3654, 0.2704]], "relaxed_in": "r²SCAN", "starting_structure": "a calculated one from the Alexandria database"}, "values": {"gap_slope_with_pressure_meV_per_GPa": 34.6, "gap_slope_with_log_volume_eV": -2.68, "least_direct_gap_slope_with_log_volume_eV": -1.56, "hydrostatic_bulk_modulus_GPa": 77.5}, "ground_state": {"method": "r²SCAN", "program": "dft", "energy_above_hull_meV_per_atom": 51, "band_gap_eV": 7.85, "magnetic_order": "none"}, "notes_on_the_results": {"notes": ["With 2% less and more volume (steps of 0.02 in ln V), and the shape and atoms relaxed, the pressure changes by +1.64 and −1.46 GPa, which is a bulk modulus of 77.5 GPa. Each 1% of volume changes a by 0.32%, b by 0.25% and c by 0.39%, and the angles too.", "The r²SCAN gap changes by +51 meV when squeezed and by −56 meV when stretched, so dE/d ln V is −2.68 eV and dE/dP is 34.6 meV per GPa.", "The least direct gap changes by +29 meV when squeezed and by −34 meV when stretched, so its dE/d ln V is −1.56 eV and its dE/dP is 20.1 meV per GPa."]}, "run_times": {"this_property": ["r²SCAN relaxation in a fixed cell, 7 runs (11 atoms, 288 k-points): from 12 s (1 step) to 27 s (3 steps) on 16 vCPUs (Intel Xeon), summing to 2.5 min.", "r²SCAN single point with band energies, 3 runs (11 atoms, 80 k-points): from 13 s to 16 s (both of those: bands at 78 k-points) on 4 vCPUs, summing to 44 s.", "Together these used 42 vCPU-minutes."]}}